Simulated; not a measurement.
{"film": "amorphous In–Ga–Zn oxide (In:Ga:Zn = 2:3:1)", "defect": "an oxygen vacancy", "method": "Plane-wave PAW DFT in VASP 6.6.1, with the potentials In_d, Ga_d_GW, Zn, O and H, at 450 eV, in a periodic amorphous cell of about 72 metal atoms, made self-consistent at the one k-point (¼, ¼, ¼). Each run begins with a rough one in PBEsol, which in a charged cell gives a BRMIX warning, as it starts from neutral atoms. Every run is a single point at a structure that r²SCAN relaxed in our DFT code, in a cell that a learned potential had quenched. A defect's structure is a minimum from a search about one site. It needn't be the lowest there, nor its charge the stable one. The cell has one defect for about 100 O, and a uniform background cancels any charge. Its O are matched to the perfect film's by the least movement, which also names any vacant site, and a distance from the defect is from the nearest of that site and its H. r²SCAN and LAK are meta-GGAs, and HSE06 is a screened hybrid. A hyperfine coupling, as ESR or ENDOR sees it, is between the cell's one unpaired electron and a nucleus, with the atoms at rest, scalar relativity and no spin–orbit coupling. It has an isotropic (Fermi contact) part and a dipolar one, and its principal values include both. The core's polarisation is included for O, and left out for the metals. The nuclear g-factors are 5.586 for ¹H, −0.758 for ¹⁷O, 1.231 for ¹¹⁵In, 1.344 for ⁶⁹Ga and 0.350 for ⁶⁷Zn, from PySCF's table. An atom's spin is that within its own sphere, so the atoms' spins add up to less than one, and H's small sphere holds only about 37% of a neutral H atom's. The spread is the share of the atoms over which the spin lies, by the participation ratio of their spins' sizes. The pattern's standard deviation is that in field of all the ESR lines together, resolved splittings included, from the couplings of all the cell's In, Ga and H, taken as those isotopes, over all directions, at a g of 2 and in a much greater field. It isn't one line's width, and where one nucleus gives most of it, ESR may see separate lines. In, Ga and Zn count as bonded to O within 2.65, 2.35 and 2.5 Å, and to H within 2.45, 2.2 and 2.25, and H to O within 1.3.", "film's_making": "The film is modelled by 8 cubic, periodic and stoichiometric cells of 174 atoms, with no surface and no hydrogen of their own. A learned potential cooled each from a melt, at 10 K/ps from 1,900 to 700 K, at no pressure. r²SCAN relaxed the cells to zero pressure, though a cube keeps a shear stress of about 1 GPa, and aged them: it put a vacancy (neutral, and +2) or a proton at each O, or a hydride beside each metal atom, relaxed, undid that and relaxed again, and kept any form that was over 0.04 eV lower with no O–O or metal–metal bond. A wider search can still find lower ones. A sputtered or ALD film isn't made so, and its structure may differ.", "known_errors": "Such a form is almost never the stable one, and many sites have none. Of about 2,100, 99% lay over the mean of the two neighbouring charges in HSE06, and a neutral H atom by 1.7 to 3.2 eV. In eight small radicals in r²SCAN, each element's largest principal values were on average within 3% of those of PySCF with all electrons. In another, whose spin lies in a p orbital of O, r²SCAN's isotropic part there was 50% too large, and HSE06's 4%. At a Zn with spin in its d shell, the core's term that is left out can exceed the isotropic coupling. In six defects' cells in r²SCAN, four k-points moved the largest isotropic coupling by at most 3%, though in three the gap closed, so a larger cell, which wasn't tried, might not hold the electron so. LAK's and HSE06's values are at r²SCAN's structure, and would differ at their own. No second code has repeated a film.", "lab_check": "Against the largest principal values at ten nuclei, of interstitial Zn in ZnSe, H in CaF₂, muonium in MgO and the radicals ZnH, GaO and InO, HSE06's median miss was 5%, with eight within 30%, which passes our bars of 15% and three quarters. r²SCAN's was 5%, and LAK's 6%. But the only Ga and In among them, in GaO and InO, were 46 and 68% too small in HSE06, 30 and 44% in r²SCAN, and 10 and 12% in LAK. We found no measured coupling of a vacancy, or in a film.", "series": "Hyperfine couplings: oxygen vacancies in amorphous In–Ga–Zn oxide (In:Ga:Zn = 2:3:1)", "cell": {"name": "cell 6, site 116", "atoms_with_no_defect": "In24 Ga36 Zn12 O102", "side_Å": 13.13, "film's_density_g/cm³": 5.81}, "charge": "+1", "metals_about_the_vacant_site_in_the_perfect_film": "Ga2Zn", "electrons": "one more than O²⁻, OH⁻, H⁻ and H₂ need", "spin's_spread": {"r²SCAN": 0.043, "LAK": 0.044, "HSE06": 0.039}, "atom_with_the_most_spin_in_its_sphere": {"r²SCAN": "Ga 52", "LAK": "Ga 52", "HSE06": "Ga 52"}, "nuclei,_which_are_any_H_and_the_atoms_with_the_most_spin_or_contact_density": [{"nucleus": "⁶⁹Ga of atom 52", "neighbours": "O at 1.83, 1.83 and 1.94 Å; nearest metal Ga at 2.75 Å", "from_the_defect_Å": 1.85, "in_the_perfect_film": "O at 1.82, 1.83, 1.84 and 1.97 Å; nearest metal In at 2.95 Å", "moved_from_there_Å": 0.11, "spin_in_s,_p_and_d": {"r²SCAN": "0.045 0.089 0.016", "LAK": "0.044 0.086 0.015", "HSE06": "0.046 0.093 0.017"}, "isotropic_coupling_MHz": {"HSE06": 818}, "principal_values_MHz": {"HSE06": [751, 758, 945]}}, {"nucleus": "¹⁷O of atom 154", "neighbours_(and_how_many_O_each_metal_has)": "Ga at 1.83 Å (3 O), In at 2.22 Å (5 O), In at 2.26 Å (6 O)", "from_the_defect_Å": 3.17, "in_the_perfect_film": "Ga at 1.84 Å (4 O), In at 2.20 Å (6 O), In at 2.21 Å (5 O)", "moved_from_there_Å": 0.09, "spin_in_s,_p_and_d": {"r²SCAN": "0.004 0.128 0.000", "LAK": "0.004 0.128 0.000", "HSE06": "0.004 0.127 0.000"}, "isotropic_coupling_MHz": {"HSE06": -25.1}, "principal_values_MHz": {"HSE06": [0.3, -0.7, -75.0]}}, {"nucleus": "⁶⁹Ga of atom 43", "neighbours": "O at 1.81, 1.82 and 1.83 Å; nearest metal Ga at 2.75 Å", "from_the_defect_Å": 1.76, "in_the_perfect_film": "O at 1.82, 1.83, 1.83 and 1.84 Å; nearest metal Ga at 2.76 Å", "moved_from_there_Å": 0.19, "spin_in_s,_p_and_d": {"r²SCAN": "0.033 0.073 0.015", "LAK": "0.034 0.072 0.014", "HSE06": "0.036 0.079 0.016"}, "isotropic_coupling_MHz": {"HSE06": 645}, "principal_values_MHz": {"HSE06": [587, 592, 754]}}, {"nucleus": "¹⁷O of atom 167", "neighbours_(and_how_many_O_each_metal_has)": "Ga at 1.81 Å (3 O), Ga at 1.87 Å (4 O), In at 2.25 Å (5 O)", "from_the_defect_Å": 2.86, "in_the_perfect_film": "Ga at 1.82 Å (4 O), Ga at 1.87 Å (4 O), In at 2.18 Å (5 O)", "moved_from_there_Å": 0.1, "spin_in_s,_p_and_d": {"r²SCAN": "0.003 0.067 0.000", "LAK": "0.003 0.068 0.000", "HSE06": "0.003 0.064 0.000"}, "isotropic_coupling_MHz": {"HSE06": -20.3}, "principal_values_MHz": {"HSE06": [-7.0, -7.4, -46.5]}}, {"nucleus": "⁶⁹Ga of atom 50", "neighbours": "O at 1.81, 1.81, 1.86 and 1.88 Å; nearest metal Zn at 3.15 Å", "from_the_defect_Å": 4.67, "in_the_perfect_film": "O at 1.81, 1.81, 1.84 and 1.86 Å; nearest metal Ga at 3.16 Å", "moved_from_there_Å": 0.05, "spin_in_s,_p_and_d": {"r²SCAN": "0.002 0.003 0.001", "LAK": "0.002 0.003 0.001", "HSE06": "0.002 0.003 0.001"}, "isotropic_coupling_MHz": {"HSE06": 28.7}, "principal_values_MHz": {"HSE06": [26.3, 26.8, 33.0]}}, {"nucleus": "¹¹⁵In of atom 15", "neighbours": "O at 2.05, 2.09, 2.17, 2.22 and 2.23 Å; nearest metal Ga at 3.08 Å", "from_the_defect_Å": 4.29, "in_the_perfect_film": "O at 2.04, 2.09, 2.17, 2.21 and 2.27 Å; nearest metal Ga at 3.09 Å", "moved_from_there_Å": 0.09, "spin_in_s,_p_and_d": {"r²SCAN": "-0.001 -0.002 0.000", "LAK": "-0.002 -0.002 0.000", "HSE06": "-0.001 -0.001 0.000"}, "isotropic_coupling_MHz": {"HSE06": -32.3}, "principal_values_MHz": {"HSE06": [-31.7, -32.1, -33.2]}}], "ESR_pattern's_standard_deviation_mT": {"whole": {"r²SCAN": 41.0, "LAK": 41.2, "HSE06": 42.0}, "without_the_nucleus_that_adds_most": {"r²SCAN": 24.5, "LAK": 25.0, "HSE06": 26.2}}, "run_times": ["r²SCAN single point with spin, and hyperfine couplings, in VASP (173 atoms): 2,333 s on 16 vCPUs (Intel Xeon).", "LAK single point with spin, and hyperfine couplings, in VASP (173 atoms): 1,550 s on 16 vCPUs (Intel Xeon).", "HSE06 single point with spin, and hyperfine couplings, in VASP (173 atoms): 3,857 s on 32 vCPUs (AMD EPYC)."]}